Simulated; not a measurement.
{"formula": "B6As", "space_group": "R-3m", "property": "spin–orbit splittings at the band edges", "method": {"name": "r²SCAN with spin–orbit coupling", "program": "dft", "known_error": "In our tests on 11 semiconductors with no atom heavier than tellurium, r²SCAN's split-off energies were typically 5% under the measured ones (in Carrier and Wei, arXiv:cond-mat/0403409), while its gaps are usually too narrow, and its spin splittings have had only one test against measurement (Sakano et al., arXiv:1205.3005)."}, "notes": ["The bands, and so the gap, were made self-consistent with spin–orbit coupling, with no atom moved.", "The crystal has an inversion, which with time reversal keeps every level twofold, so no band's spins are split.", "Coordinates of k are in the reciprocal axes of the conventional cell.", "The remaining notes are on the crystal's structure and ground state.", "The gap in r²SCAN is typically 20 to 30% too narrow, by our tests."], "structure": {"cell": {"a": 6.132, "c": 11.897}, "sites": [["B", "18h", 0.1033, 0.8967, 0.3816], ["B", "18h", 0.1503, 0.8497, 0.5279], ["As", "6c", 0, 0, 0.1004]], "relaxed_in": "r²SCAN", "starting_structure": "a calculated one from the Materials Project"}, "values": {"r²SCAN_gap_without_the_coupling_eV": 2.88, "r²SCAN_gap_with_the_coupling_eV": 2.88, "valence_top_at": "zone-boundary point k = (0, 0, 1.5)", "conduction_bottom_at": "zone-boundary point k = (0.5, 0, 0.5)", "valence_spin_splitting_meV": 0, "valence_spin_splitting_coefficient_α_eV_Å": 0, "conduction_spin_splitting_meV": 0, "conduction_spin_splitting_coefficient_α_eV_Å": 0}, "measured": ["The measured band gap is 3.47 eV, an indirect gap, extrapolated to 0 K, by photoluminescence, on bulk crystals, taken here to be of the form with space group R-3m (Klein et al., Journal of Applied Physics, 2012).", "A measured gap includes the effects of vibrations and of spin–orbit coupling, which usually narrow it, and an optical one is lower again by the exciton's binding. Where the gap is indirect, a value that isn't said to be direct or indirect may be the lowest direct gap.", "Measured: band gap 3.47 eV."], "ground_state": {"method": "r²SCAN", "program": "dft", "energy_above_hull_meV_per_atom": 0, "magnetic_order": "none"}, "notes_on_the_results": {"notes": ["Without the coupling, neither edge is a threefold level that lies clear of the other bands, so no split-off energy is given."]}, "run_times": {"this_property": ["r²SCAN+SOC single point with band energies (14 atoms, 80 k-points, with a search for the band edges): 19 s on 16 vCPUs (AMD EPYC)."]}}